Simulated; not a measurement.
{"formula": "Hf3TiZn12", "space_group": "P4/mmm", "property": "orbital make-up of the electronic states", "method": {"name": "r²SCAN, with Löwdin's projections of the states", "program": "our DFT code", "known_error": "In our tests on 61 crystals, our DFT code and VASP agreed within 0.05 eV on a centre and 1 point on a share nine times in ten, but another choice of orbitals often changes a share by 10 to 60% of itself, and typically moves a centre by 0.1 eV, or by 0.3 for an early metal's d and 0.7 for a metal's p."}, "notes": ["Our DFT code projects the states on free atoms' orbitals, made orthogonal by Löwdin's method, and our own script averages over energy, so counts and shares are approximate.", "A shell's centre is the mean energy of the middle 80% of its filled states, over all its element's atoms, and its marks are the means around their 10% and 90% points. Its count includes its share of the bonds, so a formally empty shell has one too.", "In our tests against measurement (in arXiv:1505.05245 and arXiv:2007.11150), r²SCAN put the d states of Zn and Cd 1.6 to 3.2 eV too high.", "Energies are from the Fermi level, and states are counted down to −17 eV. A shell may have gaps between its marks, so its centre is a mean and needn't be a level. Weight in a distant band can pull a mark far out, and the centre too.", "Densities of states are of both spins, and are converged to about 5%, except beside narrow peaks and in dips. Those at the Fermi level are averaged over about 0.1 eV, so beside a steep edge they take in its tail.", "The rest of the states lies in shells that aren't named, such as most elements' outer s, or in no orbital, as between the atoms. Most metals' empty p shells aren't projected on, so their neighbours' counts and shares take in part of that weight.", "These states are calculated without spin–orbit coupling, which would split Hf 5d."], "caution": "The crystal's structure or ground state is in some doubt; see the notes after the results.", "values": {"filled_shells": {"Hf 5d": {"electrons_per_atom": 4.1, "centre_eV": -1.83, "lower_mark_eV": -6.2, "upper_mark_eV": -0.3}, "Ti 3d": {"electrons_per_atom": 3.4, "centre_eV": -1.24, "lower_mark_eV": -4.7, "upper_mark_eV": -0.3}, "Zn 3d": {"electrons_per_atom": 9.9, "centre_eV": -7.21, "lower_mark_eV": -7.7, "upper_mark_eV": -6.8}}, "states_at_the_fermi_level_per_eV_per_atom": 0.56, "mean_states_per_eV_per_atom_in_ranges_from_the_fermi_level": {"−1.5 to 0 eV": 0.59, "−0.3 to 0 eV": 0.49, "0 to 0.3 eV": 0.55, "0 to 1.5 eV": 0.34}, "shares_at_the_fermi_level_percent": {"Hf 5d": 51, "Ti 3d": 19, "Zn 3d": 2, "the rest": 28}, "states_at_the_fermi_level_per_eV_per_atom_of_its_element": {"Hf 5d": 1.52, "Ti 3d": 1.66, "Zn 3d": 0.016}}, "structure": {"cell": {"a": 3.993, "c": 15.712}, "sites": [["Hf", "1a", 0, 0, 0], ["Hf", "2g", 0, 0, 0.2541], ["Ti", "1b", 0, 0, 0.5], ["Zn", "1c", 0.5, 0.5, 0], ["Zn", "1d", 0.5, 0.5, 0.5], ["Zn", "2h", 0.5, 0.5, 0.2531], ["Zn", "4i", 0, 0.5, 0.1269], ["Zn", "4i", 0, 0.5, 0.3809]], "relaxed_in": "r²SCAN", "starting_structure": "a calculated one from the Alexandria database"}, "ground_state": {"method": "r²SCAN", "program": "our DFT code", "energy_above_hull_meV_per_atom": 28, "magnetic_order": "antiferromagnetic"}, "notes_on_the_results": {"notes": ["Within 1.5 eV of the Fermi level the density of states, per eV and atom and averaged over about 0.1 eV, is highest (0.80) at −0.55 eV. It stays above half of that from −1.53 to +0.33 eV, which reaches beyond those 1.5 eV. Within 1.5 eV of the Fermi level it is lowest (0.24) at +1.05 eV.", "The remaining notes are on the crystal's structure and ground state.", "Only some starts reach its moments, and DFT often gives such a metal moments that the real one lacks, so this one's may not be real."]}, "run_times": {"this_property": ["Our DFT code, r²SCAN single point with density of states (32 atoms, 147 k-points, 720-point k-mesh for the density of states, spin-polarised): 6.2 min on 16 vCPUs (Intel Xeon)."]}}